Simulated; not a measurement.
{"property": "how strain changes a hop's barrier", "host": "fluorite-type CaF2", "formula": "CaF2", "defect": "an interstitial Ga", "symbol": "Ga_i", "method": "Plane-wave PAW DFT, in a supercell of 120 sites with one k-point away from Γ, Gaussian smearing of 0.01 eV and no symmetry, at 0 K and without vibrations, dispersion or spin–orbit coupling. The starts are the lowest form and the highest saddle of the lowest path for long-range travel that a search with elastic bands had found in r²SCAN, without strain and with an older build. r²SCAN relaxed the atoms to 0.005 eV/Å without strain, and to 0.01 at each strain of the series. The saddle, to twice those forces, came from a minimum-mode search that tested its curvature and order once but not its ends, and was mostly followed by relaxations across that mode and our own Newton steps along it. HSE06 and PBEsol each moved the atoms again, without strain. Each method has its own lattice and elastic constants, and its cutoff's middle is 570 eV in r²SCAN, 510 eV in HSE06 and 510 eV in PBEsol. Each relaxed cell was searched for lower electronic states. A strained one starts from the unstrained structure and magnetic order, so another form may come lower under strain. Dipoles come from the stress less the perfect supercell's, averaged over the defect's own symmetry. Charged formation energies have Kumagai and Oba's correction, with r²SCAN's static permittivity and its slope in the strain. Their dipoles take the band edge's own slope, in place of the program's estimated offset. A barrier is a plain difference of energies.", "known_error": "This kind missed its check against measurements. The main methods missed five measured migration volumes, all small, by 93% of their mean size on average. Only one was in a host with a gap, germanium, where r²SCAN has the right sign but over twice the size. No saddle's anisotropy was checked. A migration volume can depend on the supercell's size, mostly in oxides and Ge. In r²SCAN a larger supercell changed 13 of 77 migration volumes by over 10% and 0.5 Å³, with a median of 19% among those. Ten of them were among the 32 in oxides, and two among the five in Ge.", "definitions": "Strain and stress are positive in tension. The conventional cell's a lies along x and its b in the plane of x and y, and tensors are listed as xx, yy, zz, yz, xz and xy. The elastic dipole is minus the formation energy's slope in the strain, with the atoms' chemical potentials fixed. The relaxation volume is that energy's slope in the pressure, where 1 Å³ is 6.24 meV/GPa. It's the crystal's change of volume at a fixed number of sites. An atom's listed neighbours are only its nearest, and may leave out bonds that are over about a tenth longer. A charged defect's values depend on where its electrons go, and have the Fermi level tied to the valence band's top unless they name the conduction band. Where a strain splits either edge, dipoles and slopes take its mean. The barrier is the saddle's energy over the lowest form's, which needn't lie beside it, and leaves out the defect's formation. The migration dipole is the saddle's less the mean over the lowest form's orientations, and a positive migration volume means that pressure raises the barrier. Under biaxial strain the crystal is a film on the named plane with a free face, and under uniaxial stress a bar along the named direction with free sides, both by linear elasticity. Planes or directions that are alike in r²SCAN are listed apart where another method tells them apart. They may be alike only by chance. Otherwise that method's state has less symmetry, or a slight distortion was averaged away in r²SCAN, and then which of them is singled out is arbitrary. Slopes are for the printed orientation under each equivalent plane or direction. The series takes at each sign the one that lowers the energy most, as if the defect could turn, and does so for the form and the saddle separately, so it gives the easiest copy of this hop, which needn't be enough for long-range travel. The barrier's slopes hold only while a strain splits the lowest form's orientations by less than kT.", "notes": ["Another saddle on the path lay within 0.15 eV of this one, and could become the highest under strain.", "This charge needn't be the stable one at a given Fermi level."], "host_crystal": {"space_group": "Fm-3m", "a_b_c_Å": {"r²SCAN": [5.438, 5.438, 5.438], "HSE06": [5.468, 5.468, 5.468], "PBEsol": [5.42, 5.42, 5.42]}, "volume_per_atom_Å3": {"r²SCAN": 13.4, "HSE06": 13.62, "PBEsol": 13.27}, "bulk_modulus_GPa": {"r²SCAN": 89, "HSE06": 83, "PBEsol": 86}, "elastic_constants_in_r²SCAN_GPa": {"C11": 172, "C12": 48, "C44": 35}, "band_gap_eV": {"r²SCAN": 8.03, "HSE06": 9.34, "PBEsol": 7.24}, "gap_under_pressure_meV_per_GPa": {"r²SCAN": 67.1, "HSE06": 76.0, "PBEsol": 67.5}}, "lowest_form": {"charge": 1, "net_spin_μB": 0, "structure_in_r²SCAN": {"point_group_within_0.1_Å": "m-3m", "in_words": "One Ga lies between the sites, with 8 F at 2.40 to 2.41 Å and 6 Ca at 2.91 to 2.92 Å.", "nearest_atoms_Å": ["Ga 0.00 0.00 0.00", "F -1.39 1.39 -1.39", "F 1.39 1.39 -1.39", "F 1.39 -1.39 1.39", "F 1.39 1.39 1.39", "F -1.39 -1.39 -1.39", "F -1.39 -1.39 1.39", "F 1.39 -1.39 -1.39", "F -1.39 1.39 1.39", "Ca 2.92 0.00 0.01", "Ca -2.91 0.00 0.00", "Ca 0.00 2.91 0.00", "Ca 0.00 0.00 -2.91", "Ca 0.00 -2.92 0.00", "Ca 0.00 0.00 2.92"]}, "Bader_charges_and_volumes_in_r²SCAN": "Ga +0.86 e and 13.0 Å³; the perfect host's Ca +1.69 e and 11.3 Å³; the perfect host's F -0.85 e and 14.4 Å³", "elastic_dipole_eV": {"r²SCAN": [11.5, 11.5, 11.5, 0.0, 0.0, 0.0], "HSE06": [11.2, 11.2, 11.2, 0.0, 0.0, 0.0], "PBEsol": [11.0, 11.0, 11.0, 0.0, 0.0, 0.0]}, "relaxation_volume_Å3": {"r²SCAN": 20.5, "HSE06": 21.5, "PBEsol": 20.3}, "relaxation_volume_with_the_Fermi_level_at_the_conduction_band_Å3": {"r²SCAN": 31.3, "HSE06": 33.7, "PBEsol": 31.1}}, "saddle": {"charge": 1, "net_spin_μB": 0, "structure_in_r²SCAN": {"point_group_within_0.1_Å": "1", "in_words": "One Ga lies between the sites, with 1 F at 1.87 Å and 1 F at 2.12 Å. One F lies between the sites, with 3 Ca at 2.23 to 2.24 Å, 3 F at 2.38 to 2.43 Å and 1 F at 2.66 Å. One F lies between the sites, with 1 Ga at 1.87 Å and 3 Ca at 2.33 to 2.43 Å. A site of F, which in the perfect crystal has 4 neighbours at a mean 2.35 Å, is empty, with 4 Ca at 2.34 to 2.47 Å from its middle. A site of F, which in the perfect crystal has 4 neighbours at a mean 2.35 Å, is empty, with 1 Ca at 2.42 Å and 3 Ca at 2.74 to 2.86 Å from its middle. The host's other largest moves are Ca by 0.58 Å, Ca by 0.51 Å, Ca by 0.42 Å and F by 0.41 Å.", "nearest_atoms_Å": ["Ga -1.01 -0.93 0.81", "F 1.73 1.70 -0.57", "F 0.03 0.04 -0.42", "F -1.87 0.94 1.31", "Ca 2.40 2.38 -2.58", "Ca 2.37 -0.35 0.09", "Ca -0.31 2.37 0.10", "Ca -0.49 -0.49 -2.63", "Ca -3.14 -3.17 2.84", "F 3.87 0.88 -1.33", "F 0.91 3.85 -1.35", "F 0.81 0.97 1.82", "Ca -0.24 -3.48 -0.08", "Ca -0.15 -0.31 3.34", "Ca -3.52 -0.24 -0.12"]}, "Bader_charges_and_volumes_in_r²SCAN": "Ga +0.83 e and 17.5 Å³; F -0.82 e and 13.1 Å³; F -0.79 e and 10.8 Å³", "elastic_dipole_eV": {"r²SCAN": [18.7, 17.5, 15.3, 1.5, 3.1, -2.4], "HSE06": [19.3, 17.3, 15.4, 1.3, 3.5, -2.1], "PBEsol": [17.9, 17.5, 14.7, 1.9, 2.7, -2.2]}, "relaxation_volume_Å3": {"r²SCAN": 30.7, "HSE06": 33.3, "PBEsol": 31.0}, "relaxation_volume_with_the_Fermi_level_at_the_conduction_band_Å3": {"r²SCAN": 41.5, "HSE06": 45.5, "PBEsol": 41.8}}, "hop": {"largest_moves_between_its_ends": "F by (-0.9, -1.0, -1.3) Å, Ga by (-0.5, -1.0, 0.4) Å and F by (-0.5, -0.8, 0.7) Å", "barrier_eV": {"r²SCAN": 1.62, "HSE06": 1.6, "PBEsol": 1.74}, "migration_dipole_eV": {"r²SCAN": [7.3, 6.1, 3.8, 1.5, 3.1, -2.4], "HSE06": [8.1, 6.1, 4.2, 1.3, 3.5, -2.1], "PBEsol": [7.0, 6.5, 3.8, 1.9, 2.7, -2.2]}, "migration_volume_Å3": {"r²SCAN": 10.3, "HSE06": 11.8, "PBEsol": 10.7}, "slopes_of_the_barrier": {"meV_per_%_of_biaxial_strain": {"(0 0 1)": {"r²SCAN": -112, "HSE06": -121, "PBEsol": -114}, "(0 1 0)": {"r²SCAN": -77, "HSE06": -91, "PBEsol": -71}, "(1 0 0)": {"r²SCAN": -59, "HSE06": -61, "PBEsol": -64}}, "meV_per_%_of_strain_under_uniaxial_stress": {"[1 1 0]": {"r²SCAN": 6, "HSE06": 0, "PBEsol": 3}, "[1 -1 0]": {"r²SCAN": -65, "HSE06": -62, "PBEsol": -61}, "[1 0 -1]": {"r²SCAN": 26, "HSE06": 28, "PBEsol": 22}, "[0 1 1]": {"r²SCAN": -37, "HSE06": -35, "PBEsol": -45}, "[1 0 1]": {"r²SCAN": -66, "HSE06": -75, "PBEsol": -59}, "[0 1 -1]": {"r²SCAN": 6, "HSE06": 3, "PBEsol": 12}}}, "classical_rates_with_an_assumed_prefactor_of_1e13_per_s": {"at_400_°C": {"log10_of_hops_per_s": {"r²SCAN": 0.9, "HSE06": 1.0, "PBEsol": 0.0}, "factor_at_1_GPa_of_pressure": {"r²SCAN": 0.33, "HSE06": 0.28, "PBEsol": 0.32}, "range_of_the_methods_in_decades": 1.1}}}, "agreement_of_the_methods": "Each of the defect's volumes and slopes has 3 methods. Of the 13 that aren't close to zero, they agree on every sign, and their range is a median 9% of the largest size.", "series_in_r²SCAN": {"hydrostatic_pressure": {"volume_change_%": [-1.5, 0.0, 1.5], "pressure_GPa": [1.39, 0.0, -1.29], "lowest_form": {"mean_distance_from_Ga_to_its_8_nearest_F_Å": [2.395, 2.407, 2.418]}, "saddle": {"mean_distance_from_Ga_to_its_1_nearest_F_Å": [1.874, 1.873, 1.871]}, "barrier_eV": [1.701, 1.616, 1.529]}, "biaxial_strain_on_(0 0 1)_unless_another_is_named": {"strain_%": [-2.0, -1.0, 0.0, 1.0, 2.0], "stress_GPa": [-4.1, -1.99, 0.0, 1.87, 3.64], "volume_change_per_unit_strain": 1.44, "lowest_form": {"mean_distance_from_Ga_to_its_8_nearest_F_Å": [2.386, 2.396, 2.407, 2.417, 2.428]}, "saddle": {"plane": ["(1 0 0)", "(1 0 0)", null, "(0 0 1)", "(0 0 1)"], "mean_distance_from_Ga_to_its_1_nearest_F_Å": [1.872, 1.873, 1.873, 1.872, 1.867]}, "barrier_eV": [1.701, 1.666, 1.616, 1.497, 1.365]}, "uniaxial_stress_along_[1 1 0]_unless_another_is_named": {"strain_%": [-1.0, 0.0, 1.0], "stress_GPa": [-1.04, 0.0, 1.02], "volume_change_per_unit_strain": 0.38, "lowest_form": {"mean_distance_from_Ga_to_its_8_nearest_F_Å": [2.404, 2.407, 2.41]}, "saddle": {"direction": ["[1 0 -1]", null, "[1 0 1]"], "mean_distance_from_Ga_to_its_1_nearest_F_Å": [1.873, 1.873, 1.87]}, "barrier_eV": [1.589, 1.616, 1.544]}}, "run_times": ["r²SCAN relaxation and search for lower states of the perfect supercell, in the DFT code (120 atoms): 142 s on 8 vCPUs (AMD EPYC).", "r²SCAN relaxation and search for lower states, in the DFT code (121 atoms): 244 s on 8 vCPUs (AMD EPYC 9755).", "r²SCAN relaxations and searches for lower states under strain of the perfect supercell, in the DFT code, 6 runs (120 atoms): 189 to 354 s each on 8 vCPUs (AMD EPYC, Intel Xeon).", "r²SCAN relaxations and searches for lower states under strain, in the DFT code (121 atoms): 943 s on 8 vCPUs (AMD EPYC 9755).", "r²SCAN saddle search and search for lower states, in the DFT code (121 atoms): 862 s on 8 vCPUs (AMD EPYC 9755).", "r²SCAN saddle searches and searches for lower states under strain, in the DFT code (121 atoms): 1,483 s on 8 vCPUs (AMD EPYC 9755).", "HSE06 relaxation and search for lower states of the perfect supercell, in the DFT code (120 atoms): 22 s on one H200.", "HSE06 relaxation and search for lower states, in the DFT code (121 atoms): 24 s on one H100.", "HSE06 saddle search and search for lower states, in the DFT code (121 atoms): 35 s on one H100.", "PBEsol relaxation and search for lower states of the perfect supercell, in the DFT code (120 atoms): 75 s on 8 vCPUs (AMD EPYC).", "PBEsol relaxation and search for lower states, in the DFT code (121 atoms): 111 s on 8 vCPUs (AMD EPYC 9755).", "PBEsol saddle search and search for lower states, in the DFT code (121 atoms): 151 s on 8 vCPUs (AMD EPYC 9755)."]}